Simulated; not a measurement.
{"formula": "RuIn3", "space_group": "P4_2/mnm", "property": "an insulator's quasiparticle gap, as photoemission measures it", "method": {"name": "G₀W₀, starting from the crystal as relaxed in r²SCAN", "program": "dft", "settings": {"start": "r²SCAN"}, "as_run": ["G₀W₀ from r²SCAN, by the DFT code, on the structure that r²SCAN relaxed in the DFT code, with the screening's full dependence on frequency and without spin–orbit coupling or phonons."], "by_quantity": ["band gap, least direct gap: G₀W₀ from r²SCAN"], "in_general": "One step of many-body perturbation theory corrects a starting functional's band edges for screened exchange and correlation. Excitons, phonons and spin–orbit coupling, which usually lower absorption edges, are left out. Started from r²SCAN it averaged 0.1 eV above 24 simple solids' measured gaps, and started from HSE06 0.3, scattering by 0.2. From r²SCAN, shallow filled d levels left gaps too narrow, by 1.4 eV in CuCl and 0.5 in ZnO, probably partly because our basis is incomplete. The DFT code calculates the quasiparticle levels. Our own scripts extrapolate them in plane waves and k-points, interpolate the corrections onto the crystal's denser bands, and for heavy atoms may estimate spin–orbit coupling from its effect in r²SCAN."}, "notes": ["G₀W₀ from r²SCAN, by the DFT code, on the structure that r²SCAN relaxed in the DFT code, with the screening's full dependence on frequency and without spin–orbit coupling or phonons."], "caution": "Some of these results are doubtful; see the notes after them.", "structure": {"cell": {"a": 7.023, "c": 7.298}, "sites": [["Ru", "4f", 0.1561, 0.1561, 0], ["In", "4c", 0, 0.5, 0], ["In", "8j", 0.3449, 0.3449, 0.2636]], "relaxed_in": "r²SCAN", "starting_structure": "a calculated one from the Materials Project"}, "values": {"band_gap_by_G₀W₀_from_r²SCAN_in_eV": 0.49, "least_direct_gap_by_G₀W₀_from_r²SCAN_in_eV": 0.9, "excess_of_the_least_direct_gap_over_the_band_gap_by_G₀W₀_from_r²SCAN_in_eV": 0.4}, "notes_on_the_results": {"notes": ["Band gap by G₀W₀: 0.49 eV, indirect, from a point near k = (0.46, 0.42, 0.5) to a point near k = (0, 0, 0.4). The least direct gap is 0.90 eV, at M. Here k is in the reciprocal axes of the conventional cell.", "In r²SCAN, G₀W₀'s two edge states lie 0.39 eV apart. With bare exact exchange in place of r²SCAN's exchange and correlation they would lie 4.1 eV apart, so screening takes back 3.6 eV. The quasiparticles' weights Z are 0.76 at the top and 0.75 at the bottom.", "Convergence: 32 k-points, with the screening and the empty bands cut off at 100 eV, give an unconverged 0.44 eV. Extrapolating the mesh, from 16 and 32 points, changes that by 0.00 eV. Extrapolating the basis, by runs with harder PAW files and cutoffs of up to 260 eV on a coarser mesh, and by a remainder that is fitted to higher cutoffs in small cells, changes it by +0.05 eV. An edge lies between the mesh's points, where the correction is interpolated. The numerical error is about ±0.07 eV, mostly from the basis.", "Spin–orbit coupling changes r²SCAN's gap by under 0.02 eV."], "on_the_method": {"caveats": ["An edge lies between the mesh's points, where the correction is interpolated. The numerical error is about ±0.07 eV, mostly from the basis."], "uncertainty_of_the_calculation": {"band gap": "0.07 eV"}}}, "run_times": {"this_calculation": ["G₀W₀@r²SCAN quasiparticle energies with their ground state, 3 runs (16 atoms): from 28 s (16 k-points, 927 bands, 100 eV screening cutoff) to 5.6 min (2 k-points, 3,585 bands, 260 eV screening cutoff) on 16 vCPUs (Intel Xeon), summing to 7.5 min.", "G₀W₀@r²SCAN quasiparticle energies with their ground state, 3 runs (16 atoms, 2 k-points): from 14 s (927 bands, 100 eV screening cutoff) to 62 s (1,890 bands, 165 eV screening cutoff) on 4 vCPUs (AMD EPYC), summing to 1.8 min.", "r²SCAN single point with band energies, 2 runs (16 atoms, 108 k-points): 10 s (bands at 3 k-points) and 11 s (bands at 4 k-points) on 4 vCPUs (AMD EPYC).", "r²SCAN+SOC single point with band energies (16 atoms, 48 k-points, with a search for the band edges over many further k-points): 46 s on 16 vCPUs (Intel Xeon).", "Together these used 2.4 vCPU-hours."]}}